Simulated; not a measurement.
{"formula": "Ba3InO", "space_group": "Pm-3m", "property": "phonon-limited electrical resistivity", "method": {"name": "An attempt at harmonic phonons and their coupling to the electrons by linear response in r²SCAN, without spin–orbit coupling", "program": "dft", "known_error": "In our tests, several metals that have been made had an imaginary phonon in PBEsol, and of the 48 that didn't, three had one in r²SCAN."}, "notes": ["The run wasn't on the structure given, but on the one to which it relaxes again in r²SCAN without dispersion forces or moments."], "caution": "The crystal's structure or ground state is in some doubt; see the notes after the results.", "structure": {"cell": {"a": 5.475}, "sites": [["Ba", "3c", 0, 0.5, 0.5], ["In", "1a", 0, 0, 0], ["O", "1b", 0.5, 0.5, 0.5]], "relaxed_in": "r²SCAN+rVV10", "starting_structure": "a calculated one, made by putting other elements into a structure from the Materials Project or the Crystallography Open Database and relaxing it with the learned potential PET-OMat"}, "values": {"resistivity_300K_microohm_cm": null}, "ground_state": {"method": "r²SCAN+rVV10", "program": "dft", "energy_above_hull_meV_per_atom": 0, "magnetic_order": "ferromagnetic"}, "notes_on_the_results": {"notes": ["No value is given. The ground state has moments, which a run in PBEsol didn't keep, and this calculation is of the crystal without them.", "In r²SCAN it has an imaginary harmonic phonon, of 2.4i meV at q = (0.5, 0.5, 0.5) in the reciprocal axes of the cell that is given. The crystal may distort, or be held by its atoms' own motion, or the functional may be wrong. A mode this small can also come from too few k-points. Over the three modes of that frequency, Ba has 100% of the atoms' mean square displacement. Of the mean square motion between Ba and its nearest neighbours (O), nearly all is across the bonds. There were 2 runs, in which the phonons' mesh, the k-points and the Fermi surface's mesh stood for supercells of the following widths. At 17, 33 and 99 Å, some phonons came out imaginary between the calculated wavevectors. At 19, 38 and 114 Å, a calculated phonon was imaginary, at 2.4i meV.", "The remaining notes are on the crystal's structure and ground state.", "DFT often gives a metal weak moments that the real one lacks, so this one's may not be real."]}, "run_times": {"this_property": ["r²SCAN single point, 2 runs (5 atoms): 4 s (54 k-points) and 5 s (9×9×9 k-mesh) on 4 vCPUs (AMD EPYC).", "r²SCAN relaxation (5 atoms, 256 k-points, 4 steps): 6 s on 4 vCPUs (AMD EPYC).", "r²SCAN DFPT electron–phonon coupling with its ground state, Boltzmann resistivity and Eliashberg equations, completed despite an imaginary phonon, 2 runs (5 atoms): 4.9 min (6×6×6 k-mesh, 3×3×3 q-mesh, 18×18×18 fine k- and q-mesh) and 8.8 min (256 k-points, 32-point q-mesh, 6,912-point fine k- and q-mesh) on 16 vCPUs (AMD EPYC).", "Together these used 3.7 vCPU-hours."]}}